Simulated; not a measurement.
{"formula": "C7H7ClN4O", "space_group": "P-1", "property": "electric field gradients and quadrupole couplings", "method": {"name": "r²SCAN+rVV10", "program": "dft", "known_error": "In our tests on 74 crystals, 83 quadrupole couplings of various elements lay typically 10% from the measured ones, and within 25% four times in five, though small ones can be far off."}, "notes": ["The gradients are for atoms at rest. Vzz is the tensor's principal value of largest size. A coupling is the size of eQVzz/h, for the isotope's tabulated quadrupole moment Q (Stone, IAEA, INDC(NDS)-0833, 2021). A site's number counts its element's sites in the structure's order.", "Our tests had no ²H, and no ¹⁴N in a molecule. Where water or a CH₃, NH₃ or NH₄ group turns, a measured coupling is an average, and can be far smaller.", "The remaining notes are on the crystal's structure and ground state.", "In a crystal of molecules, the gap in r²SCAN+rVV10 was typically 35 to 45% narrower than by G₀W₀ in our tests."], "caution": "Some of these results are doubtful; see the notes after them.", "structure": {"cell": {"a": 7.498, "b": 9.992, "c": 11.725, "alpha": 106.56, "beta": 94.54, "gamma": 103.6}, "sites": [["C", "2i", 0.0717, 0.3575, 0.0364], ["C", "2i", 0.1134, 0.817, 0.4912], ["C", "2i", 0.1507, 0.2359, 0.0472], ["C", "2i", 0.1647, 0.6908, 0.4601], ["C", "2i", 0.1834, 0.8301, 0.7004], ["C", "2i", 0.225, 0.629, 0.5451], ["C", "2i", 0.2347, 0.6977, 0.6666], ["C", "2i", 0.2787, 0.1633, 0.2028], ["C", "2i", 0.3057, 0.0399, 0.1245], ["C", "2i", 0.3139, 0.1834, 0.3281], ["C", "2i", 0.3401, 0.5162, 0.7199], ["C", "2i", 0.3649, 0.9393, 0.1712], ["C", "2i", 0.3831, 0.4761, 0.831], ["C", "2i", 0.3971, 0.9566, 0.2915], ["H", "2i", 0.0144, 0.335, 0.9423], ["H", "2i", 0.0399, 0.6342, 0.9099], ["H", "2i", 0.0446, 0.132, 0.0171], ["H", "2i", 0.0614, 0.8681, 0.4309], ["H", "2i", 0.1787, 0.4608, 0.0655], ["H", "2i", 0.2643, 0.2259, 0.9955], ["H", "2i", 0.2234, 0.4341, 0.658], ["H", "2i", 0.2627, 0.5282, 0.5123], ["H", "2i", 0.2818, 0.0171, 0.0277], ["H", "2i", 0.2644, 0.4675, 0.879], ["H", "2i", 0.4132, 0.3709, 0.8042], ["H", "2i", 0.4442, 0.8853, 0.3334], ["H", "2i", 0.4593, 0.5297, 0.6721], ["H", "2i", 0.5038, 0.5554, 0.8915], ["O", "2i", 0.2193, 0.2664, 0.1734], ["O", "2i", 0.2903, 0.6522, 0.7563], ["N", "2i", 0.0868, 1.0083, 0.6651], ["N", "2i", 0.1202, 0.0299, 0.7804], ["N", "2i", 0.1268, 0.8817, 0.6119], ["N", "2i", 0.1794, 0.9244, 0.8066], ["N", "2i", 0.2994, 0.2869, 0.4257], ["N", "2i", 0.3461, 0.2443, 0.5194], ["N", "2i", 0.3699, 0.0805, 0.3654], ["N", "2i", 0.3886, 0.1215, 0.4873], ["Cl", "2i", 0.1572, 0.6018, 0.3095], ["Cl", "2i", 0.3989, 0.7872, 0.0711]], "relaxed_in": "r²SCAN+rVV10", "starting_structure": "a measured one from the Crystallography Open Database"}, "values": {"sites": {"C1": {"Vzz_1e21_V_per_m2": 0.71, "asymmetry": 0.44}, "C2": {"Vzz_1e21_V_per_m2": -2.57, "asymmetry": 0.68}, "C3": {"Vzz_1e21_V_per_m2": 5.06, "asymmetry": 0.06}, "C4": {"Vzz_1e21_V_per_m2": -3.02, "asymmetry": 0.69}, "C5": {"Vzz_1e21_V_per_m2": -1.88, "asymmetry": 0.54}, "C6": {"Vzz_1e21_V_per_m2": 1.77, "asymmetry": 0.76}, "C7": {"Vzz_1e21_V_per_m2": -2.61, "asymmetry": 0.06}, "C8": {"Vzz_1e21_V_per_m2": -2.62, "asymmetry": 0.06}, "C9": {"Vzz_1e21_V_per_m2": 1.69, "asymmetry": 0.75}, "C10": {"Vzz_1e21_V_per_m2": -1.9, "asymmetry": 0.54}, "C11": {"Vzz_1e21_V_per_m2": 5.1, "asymmetry": 0.07}, "C12": {"Vzz_1e21_V_per_m2": -3.04, "asymmetry": 0.65}, "C13": {"Vzz_1e21_V_per_m2": 0.69, "asymmetry": 0.28}, "C14": {"Vzz_1e21_V_per_m2": -2.43, "asymmetry": 0.83}, "H1": {"Vzz_1e21_V_per_m2": 2.81, "asymmetry": 0.02, "isotope": "2H", "quadrupole_coupling_size_MHz": 0.194, "highest_NQR_line_MHz": 0.146}, "H2": {"Vzz_1e21_V_per_m2": 2.77, "asymmetry": 0.03, "isotope": "2H", "quadrupole_coupling_size_MHz": 0.191, "highest_NQR_line_MHz": 0.145}, "H3": {"Vzz_1e21_V_per_m2": 2.67, "asymmetry": 0.08, "isotope": "2H", "quadrupole_coupling_size_MHz": 0.185, "highest_NQR_line_MHz": 0.142}, "H4": {"Vzz_1e21_V_per_m2": 2.69, "asymmetry": 0.12, "isotope": "2H", "quadrupole_coupling_size_MHz": 0.186, "highest_NQR_line_MHz": 0.145}, "H5": {"Vzz_1e21_V_per_m2": 2.78, "asymmetry": 0.02, "isotope": "2H", "quadrupole_coupling_size_MHz": 0.192, "highest_NQR_line_MHz": 0.145}, "H6": {"Vzz_1e21_V_per_m2": 2.66, "asymmetry": 0.06, "isotope": "2H", "quadrupole_coupling_size_MHz": 0.184, "highest_NQR_line_MHz": 0.141}, "H7": {"Vzz_1e21_V_per_m2": 2.69, "asymmetry": 0.07, "isotope": "2H", "quadrupole_coupling_size_MHz": 0.186, "highest_NQR_line_MHz": 0.142}, "H8": {"Vzz_1e21_V_per_m2": 2.7, "asymmetry": 0.1, "isotope": "2H", "quadrupole_coupling_size_MHz": 0.186, "highest_NQR_line_MHz": 0.145}, "H9": {"Vzz_1e21_V_per_m2": 2.71, "asymmetry": 0.09, "isotope": "2H", "quadrupole_coupling_size_MHz": 0.187, "highest_NQR_line_MHz": 0.145}, "H10": {"Vzz_1e21_V_per_m2": 2.83, "asymmetry": 0.03, "isotope": "2H", "quadrupole_coupling_size_MHz": 0.196, "highest_NQR_line_MHz": 0.148}, "H11": {"Vzz_1e21_V_per_m2": 2.81, "asymmetry": 0.02, "isotope": "2H", "quadrupole_coupling_size_MHz": 0.194, "highest_NQR_line_MHz": 0.147}, "H12": {"Vzz_1e21_V_per_m2": 2.82, "asymmetry": 0.11, "isotope": "2H", "quadrupole_coupling_size_MHz": 0.195, "highest_NQR_line_MHz": 0.151}, "H13": {"Vzz_1e21_V_per_m2": 2.62, "asymmetry": 0.08, "isotope": "2H", "quadrupole_coupling_size_MHz": 0.181, "highest_NQR_line_MHz": 0.139}, "H14": {"Vzz_1e21_V_per_m2": 2.84, "asymmetry": 0.02, "isotope": "2H", "quadrupole_coupling_size_MHz": 0.197, "highest_NQR_line_MHz": 0.148}, "O1": {"Vzz_1e21_V_per_m2": 16.5, "asymmetry": 0.61, "isotope": "17O", "quadrupole_coupling_size_MHz": 10.2, "highest_NQR_line_MHz": 2.88}, "O2": {"Vzz_1e21_V_per_m2": 16.4, "asymmetry": 0.61, "isotope": "17O", "quadrupole_coupling_size_MHz": 10.1, "highest_NQR_line_MHz": 2.86}, "N1": {"Vzz_1e21_V_per_m2": 8.83, "asymmetry": 0.77, "isotope": "14N", "quadrupole_coupling_size_MHz": 4.36, "highest_NQR_line_MHz": 4.11}, "N2": {"Vzz_1e21_V_per_m2": -10.2, "asymmetry": 0.25, "isotope": "14N", "quadrupole_coupling_size_MHz": 5.05, "highest_NQR_line_MHz": 4.1}, "N3": {"Vzz_1e21_V_per_m2": -3.72, "asymmetry": 0.85, "isotope": "14N", "quadrupole_coupling_size_MHz": 1.84, "highest_NQR_line_MHz": 1.77}, "N4": {"Vzz_1e21_V_per_m2": -8.38, "asymmetry": 0.57, "isotope": "14N", "quadrupole_coupling_size_MHz": 4.14, "highest_NQR_line_MHz": 3.7}, "N5": {"Vzz_1e21_V_per_m2": -8.34, "asymmetry": 0.58, "isotope": "14N", "quadrupole_coupling_size_MHz": 4.12, "highest_NQR_line_MHz": 3.69}, "N6": {"Vzz_1e21_V_per_m2": -10.2, "asymmetry": 0.25, "isotope": "14N", "quadrupole_coupling_size_MHz": 5.06, "highest_NQR_line_MHz": 4.11}, "N7": {"Vzz_1e21_V_per_m2": -3.63, "asymmetry": 0.87, "isotope": "14N", "quadrupole_coupling_size_MHz": 1.8, "highest_NQR_line_MHz": 1.74}, "N8": {"Vzz_1e21_V_per_m2": 8.87, "asymmetry": 0.81, "isotope": "14N", "quadrupole_coupling_size_MHz": 4.39, "highest_NQR_line_MHz": 4.18}, "Cl1": {"Vzz_1e21_V_per_m2": 36.6, "asymmetry": 0.13, "Vzz_axis": "towards a neighbouring C", "isotope": "35Cl", "quadrupole_coupling_size_MHz": 72.3, "highest_NQR_line_MHz": 36.3}, "Cl2": {"Vzz_1e21_V_per_m2": 36.8, "asymmetry": 0.12, "Vzz_axis": "towards a neighbouring C", "isotope": "35Cl", "quadrupole_coupling_size_MHz": 72.7, "highest_NQR_line_MHz": 36.4}}}, "ground_state": {"method": "r²SCAN+rVV10", "program": "dft", "energy_above_hull_meV_per_atom": 379, "magnetic_order": "none"}, "notes_on_the_results": {"notes": ["By Löwdin's projections, Cl1's p orbital along the axis of Vzz holds 1.25 electrons, and the two across it 1.93 each on average; Cl2's p orbital along the axis of Vzz holds 1.25 electrons, and the two across it 1.93 each on average. These counts move charge from anions to cations, so they compare only between sites with like neighbours, and to about 0.03 electron. In our tests such counts followed large changes of a gradient, but not always those of about 10%.", "Where the asymmetry is near 1, Vzz's sign and axis say little.", "The remaining notes are on the crystal's structure and ground state.", "Its volume ends 8% smaller than in the measured structure from which it began. The calculation leaves out thermal and zero-point expansion."]}, "run_times": {"this_property": ["r²SCAN+rVV10 single point with electric field gradients (80 atoms, 60 k-points): 64 s on 16 vCPUs (Intel Xeon).", "r²SCAN+rVV10 single point (80 atoms, 60 k-points): 48 s on 16 vCPUs (AMD EPYC).", "Together these used 30 vCPU-minutes."]}}